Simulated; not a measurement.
{"material": "amorphous SiO₂/largely crystalline HfO₂ with an oxide layer of 50% Mo and 50% Zr", "family": "dipole layers between amorphous silica and largely crystalline hafnia", "design": {"dopant": "Zr", "codopant": "Mo", "share": 50}, "added_cations_1e14_per_cm2": {"Mo": 3.63, "Zr": 3.63}, "method": "Learned potentials made this structure. NEP89 quenched the two films, and PET-MAD relaxed them, and then, with every mass set to 25 u, melted the middle of the stack at 5000 K, held it at 3200 K for 4.5 ps, cooled it to 1400 K in 9 ps and then to 100 K, and relaxed it. r²SCAN at 500 eV (PAW, Γ point, dipole correction) then relaxed it for up to 12 steps, towards 0.12 eV/Å. Atoms tagged 0 stayed where the potentials put them, and those tagged 2 moved as one body. The undoped stacks' and crystalline oxides' values were calculated beforehand in the DFT code, with the same PAW files. A threshold shift is the vacuum step of a blank, which is the same stack with a layer of HfO₂, less this stack's.", "check_against_measurements": "This method missed its check: for six elements, differences between mean shifts were 0.32 V off, where 0.25 was allowed and predicting no change gives 0.44. That supports a large change's direction, and not its size. The other quantities are unchecked. No measured shift was compared for Mo. No measured shift was compared for Zr.", "limits": "There is no silicon channel, gate metal or fixed charge, and the layer was put at the interface by hand. The potentials have no explicit long-range electrostatics. PET-MAD's energies favour large dipoles more than r²SCAN's do, so it probably exaggerates differences between layers. The slab's free faces can set its gap. The melt's height is fixed by an assumed volume for each oxide, which the added thickness mostly repeats.", "note": "This is one small glass. Its step scatters from glass to glass by 0.6 to 1.2 V, depending on the layer, so only the mean of many is a prediction. A state's shares are as the DFT code divides it among the atoms, and another division would give other shares.", "zero_of_the_shifts": "The blank only adds HfO₂ to HfO₂, which should shift nothing, yet its vacuum step lies 0.26 ± 0.05 V from that of the stack with no layer, for an unknown cause. So the zero of these shifts is unsure by about that much, and those from the blank were mostly more negative than the measured ones. This layer's mean shift is negative from the blank and positive from the stack with no layer, so the calculation doesn't show which way it moves a threshold.", "threshold_shift_of_all_cells_V": {"mean": -0.153, "standard_error": 0.071, "cells": 123, "mean_from_the_stack_with_no_layer": 0.115}, "r2SCAN": {"vacuum_step_hafnia_less_silica_eV": -1.352, "slab_gap_eV": 2.684, "highest_filled_state_shares": {"O": 0.95, "Si": 0.0, "Hf": 0.03, "Zr": 0.01, "Mo": 0.0}, "lowest_empty_state_shares": {"O": 0.39, "Si": 0.01, "Hf": 0.01, "Zr": 0.04, "Mo": 0.55}, "threshold_shift_V": 0.086, "largest_force_left_eV_per_angstrom": 0.077, "dopants": {"Mo": {"effective_coordination_number": 3.86, "oxygen_bond_angstrom": 1.784, "share_of_its_oxygens_on_Si": 0.06, "share_of_its_oxygens_on_Hf": 0.47}, "Zr": {"effective_coordination_number": 5.86, "oxygen_bond_angstrom": 2.114, "share_of_its_oxygens_on_Si": 0.16, "share_of_its_oxygens_on_Hf": 0.68}}, "Si_O_Si_bridges": 45, "oxygens_on_one_Si": 6, "O_O_bonds": 0}, "structure_from_the_learned_potentials": {"cell_angstrom": [10.5, 10.5, 30.0], "elements": "O O Si O O O O O O Si Si O Si Si Si O O O Si O O O Si O O O Si Si O O Si O O O Si O Si O O Si O O O O O Si O Si O Si Si O O Si Si Si O O O O O Si O O O O Si Si O O O O Hf O O Hf Hf O O Hf O O O Hf O O O O O O O O O Hf O O O Hf Hf O O Hf O Hf O O Hf O Hf O Hf O O O Hf O Hf Hf O O O O O Hf Hf O Hf Hf Hf Hf O O O O O O Hf O O O O Hf O O O O O Zr O O O Mo O O O O Mo Zr O Zr O O Zr O O O O O O Mo Mo O", "tags": "0111101110000010111110111110000101101110001000100110001101101110110101012112212111112221121122221122211112222121211112222211211211111122112222221111111111111111111111111111", "positions_angstrom": [[4.499, 5.243, 8.068], [1.867, 2.158, 9.727], [6.632, 3.645, 11.132], [5.056, 9.094, 11.964], [0.012, 6.383, 10.144], [5.368, 9.921, 7.898], [7.248, 4.73, 12.137], [9.36, 0.717, 9.333], [0.1, 3.811, 9.991], [0.792, 3.009, 8.718], [7.914, 2.068, 6.444], [8.447, 5.785, 8.577], [2.76, 0.124, 5.704], [0.438, 2.083, 5.934], [8.959, 6.819, 9.776], [2.792, 8.955, 5.29], [1.109, 5.0, 12.118], [8.509, 10.353, 11.282], [1.003, 5.126, 10.494], [7.91, 6.864, 11.027], [9.009, 8.408, 9.346], [0.823, 3.657, 5.549], [4.446, 7.656, 11.469], [6.449, 0.802, 9.856], [0.62, 9.297, 10.398], [6.013, 2.492, 12.026], [2.087, 1.81, 11.315], [3.788, 9.513, 8.091], [1.086, 4.467, 8.0], [6.609, 2.054, 5.439], [2.963, 7.455, 6.121], [4.586, 6.94, 10.014], [4.731, 3.863, 5.814], [3.47, 2.414, 11.894], [4.242, 5.377, 9.65], [4.02, 1.155, 5.285], [0.81, 3.772, 13.124], [8.994, 4.452, 17.12], [5.407, 6.631, 12.329], [8.201, 5.135, 7.12], [9.337, 1.757, 5.691], [6.716, 5.608, 6.551], [6.48, 6.036, 16.403], [8.079, 3.522, 7.148], [2.84, 0.066, 7.323], [6.01, 0.874, 8.313], [5.396, 4.354, 10.274], [5.057, 2.26, 5.971], [9.622, 5.495, 6.35], [8.024, 1.138, 10.294], [4.729, 2.182, 12.887], [3.342, 8.028, 7.598], [1.396, 0.926, 5.243], [5.08, 5.308, 6.539], [2.202, 9.361, 10.807], [7.049, 6.323, 12.329], [7.493, 1.018, 7.634], [2.222, 0.233, 11.654], [1.799, 3.716, 14.464], [1.676, 6.366, 6.138], [2.635, 5.165, 10.048], [4.889, 9.65, 13.486], [7.88, 2.778, 10.438], [4.261, 6.503, 5.74], [3.286, 9.603, 9.619], [7.34, 3.783, 15.283], [0.707, 5.04, 6.487], [9.575, 9.747, 10.109], [0.707, 1.94, 7.516], [0.908, 2.387, 12.287], [5.08, 1.998, 7.584], [5.089, 0.731, 13.475], [9.02, 4.712, 23.218], [2.225, 7.338, 20.593], [8.833, 2.428, 20.649], [3.768, 2.125, 24.323], [7.268, 2.126, 24.325], [5.527, 2.076, 20.262], [5.517, 6.074, 24.698], [1.911, 8.917, 19.34], [2.033, 10.103, 21.078], [5.196, 7.215, 19.994], [10.497, 7.737, 19.278], [8.8, 8.526, 18.196], [0.264, 8.848, 22.942], [9.021, 3.269, 24.747], [3.768, 8.847, 22.939], [5.23, 3.551, 16.95], [0.37, 4.806, 19.135], [3.772, 6.126, 22.739], [6.808, 0.289, 18.917], [9.151, 10.317, 17.306], [7.262, 8.846, 22.94], [9.012, 9.96, 23.225], [7.266, 6.127, 22.739], [9.013, 0.826, 24.697], [1.986, 4.837, 21.113], [0.461, 6.208, 20.578], [5.516, 9.964, 23.228], [7.272, 3.597, 22.931], [2.017, 3.267, 24.741], [0.084, 1.122, 20.651], [5.613, 10.121, 21.123], [5.646, 1.891, 18.136], [9.023, 5.273, 20.969], [0.268, 6.128, 22.738], [5.52, 4.714, 23.216], [5.516, 0.829, 24.704], [0.265, 7.371, 24.328], [8.985, 10.371, 21.108], [3.766, 7.372, 24.328], [3.414, 1.149, 15.769], [9.012, 8.515, 24.752], [0.779, 5.758, 16.35], [8.978, 3.948, 19.226], [0.021, 2.295, 18.822], [7.037, 6.258, 20.575], [0.266, 2.124, 24.322], [2.016, 6.072, 24.694], [3.77, 3.596, 22.929], [2.016, 0.825, 24.695], [0.264, 0.877, 22.738], [3.865, 9.764, 19.196], [7.276, 1.068, 20.714], [7.262, 7.371, 24.329], [2.123, 8.082, 15.418], [10.459, 3.862, 15.838], [2.016, 9.959, 23.223], [5.814, 8.981, 19.238], [3.76, 5.875, 20.533], [3.52, 5.516, 15.876], [5.512, 4.968, 21.138], [7.349, 2.93, 18.276], [1.924, 9.918, 17.236], [3.774, 0.877, 22.74], [2.016, 8.515, 24.75], [2.017, 3.419, 19.065], [6.72, 8.569, 17.505], [7.263, 0.877, 22.741], [0.268, 3.597, 22.927], [5.513, 8.518, 24.757], [2.02, 4.711, 23.216], [9.016, 6.074, 24.696], [5.519, 3.271, 24.742], [3.586, 1.947, 18.628], [9.583, 1.997, 16.051], [3.394, 4.806, 18.915], [7.246, 7.845, 15.451], [7.637, 8.092, 19.921], [7.911, 1.558, 13.953], [2.804, 8.018, 11.566], [2.279, 6.664, 16.428], [4.521, 3.172, 14.147], [0.428, 10.33, 19.158], [3.268, 9.621, 13.924], [1.973, 2.129, 20.642], [7.014, 4.413, 16.798], [3.737, 0.918, 20.525], [2.648, 7.384, 17.992], [0.3, 0.87, 17.354], [6.512, 1.096, 16.346], [9.935, 3.996, 13.955], [3.449, 3.392, 15.723], [5.634, 8.832, 14.628], [7.6, 6.865, 13.736], [0.918, 0.389, 15.038], [8.199, 9.657, 14.962], [1.617, 3.049, 16.958], [7.46, 5.327, 18.927], [8.058, 0.851, 15.458], [2.434, 10.203, 15.438], [8.928, 7.518, 16.599]]}, "structure_after_r2SCAN": {"cell_angstrom": [10.5, 10.5, 30.0], "elements": "O O Si O O O O O O Si Si O Si Si Si O O O Si O O O Si O O O Si Si O O Si O O O Si O Si O O Si O O O O O Si O Si O Si Si O O Si Si Si O O O O O Si O O O O Si Si O O O O Hf O O Hf Hf O O Hf O O O Hf O O O O O O O O O Hf O O O Hf Hf O O Hf O Hf O O Hf O Hf O Hf O O O Hf O Hf Hf O O O O O Hf Hf O Hf Hf Hf Hf O O O O O O Hf O O O O Hf O O O O O Zr O O O Mo O O O O Mo Zr O Zr O O Zr O O O O O O Mo Mo O", "tags": "0111101110000010111110111110000101101110001000100110001101101110110101012112212111112221121122221122211112222121211112222211211211111122112222221111111111111111111111111111", "positions_angstrom": [[4.499, 5.243, 8.068], [1.858, 2.152, 9.705], [6.563, 3.626, 11.187], [4.945, 9.08, 11.978], [-0.02, 6.377, 10.164], [5.368, 9.921, 7.898], [7.207, 4.738, 12.134], [9.317, 0.711, 9.358], [0.069, 3.797, 9.975], [0.792, 3.009, 8.718], [7.914, 2.068, 6.444], [8.447, 5.785, 8.577], [2.76, 0.124, 5.704], [0.438, 2.083, 5.934], [8.931, 6.815, 9.783], [2.792, 8.955, 5.29], [1.038, 4.95, 12.12], [8.47, 10.316, 11.299], [0.965, 5.112, 10.497], [7.868, 6.868, 11.023], [8.974, 8.401, 9.343], [0.823, 3.657, 5.549], [4.38, 7.635, 11.46], [6.421, 0.791, 9.863], [0.579, 9.29, 10.383], [5.914, 2.538, 12.136], [2.031, 1.784, 11.29], [3.788, 9.513, 8.091], [1.086, 4.467, 8.0], [6.609, 2.054, 5.439], [2.963, 7.455, 6.121], [4.541, 6.925, 10.005], [4.731, 3.863, 5.814], [3.392, 2.41, 11.885], [4.212, 5.357, 9.649], [4.02, 1.155, 5.285], [0.646, 3.699, 13.067], [8.685, 4.356, 17.038], [5.352, 6.619, 12.312], [8.201, 5.135, 7.12], [9.337, 1.757, 5.691], [6.716, 5.608, 6.551], [6.234, 5.965, 16.315], [8.079, 3.522, 7.148], [2.84, 0.066, 7.323], [6.01, 0.874, 8.313], [5.348, 4.326, 10.289], [5.057, 2.26, 5.971], [9.622, 5.495, 6.35], [7.986, 1.112, 10.332], [4.604, 2.171, 12.928], [3.342, 8.028, 7.598], [1.396, 0.926, 5.243], [5.08, 5.308, 6.539], [2.162, 9.337, 10.782], [6.997, 6.325, 12.32], [7.493, 1.018, 7.634], [2.191, 0.211, 11.623], [1.561, 3.613, 14.447], [1.676, 6.366, 6.138], [2.601, 5.146, 10.061], [4.701, 9.623, 13.496], [7.818, 2.736, 10.532], [4.261, 6.503, 5.74], [3.268, 9.582, 9.614], [7.021, 3.696, 15.186], [0.707, 5.04, 6.487], [9.533, 9.735, 10.116], [0.707, 1.94, 7.516], [0.806, 2.328, 12.218], [5.08, 1.998, 7.584], [4.942, 0.7, 13.481], [8.655, 4.59, 23.14], [1.881, 7.216, 20.496], [8.495, 2.31, 20.582], [3.404, 2.004, 24.246], [6.904, 2.005, 24.248], [5.205, 1.964, 20.175], [5.153, 5.953, 24.621], [1.547, 8.805, 19.264], [1.647, 9.991, 20.984], [4.845, 7.081, 19.884], [10.131, 7.656, 19.278], [8.481, 8.58, 18.222], [-0.1, 8.727, 22.864], [8.656, 3.148, 24.67], [3.403, 8.726, 22.861], [4.956, 3.487, 16.937], [0.025, 4.72, 19.048], [3.408, 6.004, 22.662], [6.504, 0.169, 18.857], [8.817, 10.334, 17.195], [6.898, 8.725, 22.863], [8.648, 9.839, 23.148], [6.902, 6.006, 22.662], [8.649, 0.704, 24.62], [1.635, 4.707, 21.024], [0.103, 6.098, 20.503], [5.151, 9.843, 23.15], [6.908, 3.476, 22.854], [1.653, 3.146, 24.664], [-0.254, 0.983, 20.571], [5.255, 10.009, 21.044], [5.359, 1.78, 18.055], [8.665, 5.148, 20.891], [-0.096, 6.007, 22.661], [5.156, 4.592, 23.139], [5.152, 0.708, 24.627], [-0.1, 7.25, 24.25], [8.634, 10.243, 21.022], [3.402, 7.25, 24.25], [3.145, 1.084, 15.782], [8.648, 8.394, 24.675], [0.437, 5.721, 16.185], [8.646, 3.83, 19.151], [-0.291, 2.184, 18.786], [6.685, 6.126, 20.489], [-0.098, 2.003, 24.244], [1.652, 5.951, 24.617], [3.406, 3.475, 22.852], [1.652, 0.704, 24.617], [-0.1, 0.756, 22.661], [3.515, 9.647, 19.13], [6.94, 0.968, 20.654], [6.898, 7.25, 24.252], [1.87, 8.043, 15.299], [10.168, 3.797, 15.741], [1.652, 9.838, 23.145], [5.466, 8.858, 19.187], [3.414, 5.762, 20.454], [3.205, 5.444, 15.847], [5.154, 4.852, 21.067], [7.071, 2.795, 18.176], [1.614, 9.84, 17.181], [3.41, 0.756, 22.663], [1.652, 8.393, 24.673], [1.672, 3.33, 19.041], [6.42, 8.508, 17.464], [6.899, 0.756, 22.664], [-0.096, 3.476, 22.85], [5.149, 8.397, 24.679], [1.656, 4.59, 23.139], [8.652, 5.953, 24.619], [5.154, 3.15, 24.665], [3.26, 1.859, 18.571], [9.324, 1.935, 15.968], [3.052, 4.702, 18.833], [7.021, 7.79, 15.454], [7.274, 7.979, 19.886], [7.714, 1.495, 13.895], [2.734, 7.98, 11.537], [1.949, 6.605, 16.305], [4.298, 3.107, 14.208], [0.019, 10.185, 19.051], [3.075, 9.616, 13.889], [1.635, 2.004, 20.589], [6.725, 4.327, 16.708], [3.396, 0.806, 20.434], [2.251, 7.281, 17.898], [0.019, 0.813, 17.274], [6.21, 1.009, 16.257], [9.733, 3.911, 13.834], [3.167, 3.309, 15.739], [5.389, 8.766, 14.645], [7.516, 6.859, 13.74], [0.671, 0.334, 14.96], [7.941, 9.598, 14.89], [1.279, 2.966, 16.918], [7.106, 5.184, 18.85], [7.786, 0.781, 15.404], [2.175, 10.136, 15.392], [8.68, 7.547, 16.656]]}, "run_times": ["melt and quench of 2 cells with the learned potential PET-MAD, 64 runs (172 atoms): 2,144 to 6,633 s each on 4 vCPUs (AMD EPYC, Intel Xeon).", "r²SCAN relaxation, 127 runs (172 atoms): 118 to 975 s each on 16 vCPUs (AMD EPYC, Intel Xeon).", "HSE06 single point, 4 runs (172 atoms): 532 to 841 s each on 16 vCPUs (AMD EPYC)."]}